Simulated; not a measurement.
{"formula": "Na2PaNpTe4", "space_group": "P2/m", "property": "Bader charges", "method": {"name": "r²SCAN+rVV10, with Bader's analysis of the density", "program": "our DFT code", "known_error": "In our tests on over 100 crystals, our DFT code's and VASP's mean charges of an element differed by 0.01 e in the median, and by about 0.3 e at most, in perchlorates, where our DFT code's match a calculation with all the electrons."}, "notes": ["A Bader charge is not an oxidation state: in a salt it's usually smaller, and in an alloy it also counts how the atoms share the space.", "Our own script averages the atoms' charges, and gives any maximum of the density on a bond between two like atoms of a non-metal or metalloid to those atoms.", "Electrons between the atoms, as in an electride, count as an atom's unless the density has a maximum there.", "The values leave out spin–orbit coupling.", "The remaining notes are on the crystal's structure and ground state.", "Few compounds of Pa have been made, so a missing competing phase is likelier than usual.", "A partly filled 5f shell has several states in r²SCAN, and a calculation can end in one that is up to 0.1 eV per atom above the lowest, with another gap and another ranking of the magnetic orders. In our tests, r²SCAN's volumes for metals with moments on uranium, plutonium or americium ran from 6% too small to 15% too large.", "The ground state's moments on protactinium and neptunium are the spins alone, without the orbital moments that spin–orbit coupling brings. The real moments on protactinium and neptunium, and their order, may be quite different, and in many such metals they vanish.", "DFT can miss strong correlation in the 5f bands of protactinium and neptunium, so the real states at the Fermi level may be quite different.", "r²SCAN+rVV10 can give a metal moments that are too large, or that the real one lacks, and can choose the wrong order."], "caution": "The crystal's structure or ground state is in some doubt; see the notes after the results.", "structure": {"cell": {"a": 7.737, "b": 4.39, "c": 7.941, "beta": 108.29}, "sites": [["Na", "1a", 0, 0, 0], ["Na", "1e", 0.5, 0.5, 0], ["Pa", "1f", 0, 0.5, 0.5], ["Np", "1g", 0.5, 0, 0.5], ["Te", "2m", 0.2466, 0, 0.7433], ["Te", "2n", 0.2489, 0.5, 0.2565]], "relaxed_in": "r²SCAN+rVV10", "starting_structure": "a calculated one from the Alexandria database"}, "values": {"mean_charges_e": {"Na": 0.85, "Pa": 1.77, "Np": 1.6, "Te": -1.27}, "mean_basin_volumes_Å3": {"Na": 10.0, "Pa": 24.4, "Np": 24.0, "Te": 46.9}}, "ground_state": {"method": "r²SCAN+rVV10", "program": "our DFT code", "energy_above_hull_meV_per_atom": 11, "magnetic_order": "antiferromagnetic", "kind_of_order_is_decided_in_this_method": false}, "notes_on_the_results": {"notes": ["The remaining notes are on the crystal's structure and ground state.", "The magnetic order is undecided, since the lowest states are too close to rank with confidence.", "Spin–orbit coupling takes the ground state's density of states at the Fermi level from 0.29 to 0.35 per eV per atom."]}, "run_times": {"this_property": ["Our DFT code, r²SCAN+rVV10 single point with Bader charges (16 atoms, 196 k-points, spin-polarised): 10 min on 16 vCPUs (Intel Xeon)."]}}